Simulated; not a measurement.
{"formula": "La2NiRh3Ga4", "space_group": "P-4m2", "property": "orbital make-up of the electronic states", "method": {"name": "r²SCAN, with Löwdin's projections of the states", "program": "our DFT code", "known_error": "In our tests on 61 crystals, our DFT code and VASP agreed within 0.05 eV on a centre and 1 point on a share nine times in ten, but another choice of orbitals often changes a share by 10 to 60% of itself, and typically moves a centre by 0.1 eV, or by 0.3 for an early metal's d and 0.7 for a metal's p."}, "notes": ["Our DFT code projects the states on free atoms' orbitals, made orthogonal by Löwdin's method, and our own script averages over energy, so counts and shares are approximate.", "A shell's centre is the mean energy of the middle 80% of its filled states, over all its element's atoms, and its marks are the means around their 10% and 90% points. Its count includes its share of the bonds, so a formally empty shell has one too.", "Energies are from the Fermi level, and states are counted down to −12 eV, or −17 for La 5d, Ga 4s and Ga 4p. A shell may have gaps between its marks, so its centre is a mean and needn't be a level. Weight in a distant band can pull a mark far out, and the centre too.", "Densities of states are of both spins, and are converged to about 5%, except beside narrow peaks and in dips. Those at the Fermi level are averaged over about 0.1 eV, so beside a steep edge they take in its tail.", "The rest of the states lies in shells that aren't named, such as most elements' outer s, or in no orbital, as between the atoms. Most metals' empty p shells aren't projected on, so their neighbours' counts and shares take in part of that weight.", "The d shell of La is wide enough to take in part of the neighbours' states, so its weight in the filled states and at the Fermi level can be too high.", "The f shell of La is empty in the free atom, so its count is mixed in from other states, and its weight in the filled states and at the Fermi level depends much on the projection."], "caution": "The crystal's structure or ground state is in some doubt; see the notes after the results.", "values": {"filled_shells": {"La 5d": {"electrons_per_atom": 2.0, "centre_eV": -2.74, "lower_mark_eV": -6.9, "upper_mark_eV": -0.4}, "La 4f": {"electrons_per_atom": 0.2, "centre_eV": -1.85, "lower_mark_eV": -4.4, "upper_mark_eV": -0.3}, "Ni 3d": {"electrons_per_atom": 8.9, "centre_eV": -1.94, "lower_mark_eV": -3.1, "upper_mark_eV": -1.3}, "Rh 4d": {"electrons_per_atom": 8.4, "centre_eV": -2.57, "lower_mark_eV": -4.2, "upper_mark_eV": -1.3}, "Ga 4s": {"electrons_per_atom": 1.1, "centre_eV": -6.86, "lower_mark_eV": -8.4, "upper_mark_eV": -2.8}, "Ga 4p": {"electrons_per_atom": 2.0, "centre_eV": -2.92, "lower_mark_eV": -5.8, "upper_mark_eV": -0.6}}, "states_at_the_fermi_level_per_eV_per_atom": 0.6, "mean_states_per_eV_per_atom_in_ranges_from_the_fermi_level": {"−1.5 to 0 eV": 0.55, "−0.3 to 0 eV": 0.52, "0 to 0.3 eV": 0.76, "0 to 1.5 eV": 0.61}, "shares_at_the_fermi_level_percent": {"Ga 4p": 30, "Rh 4d": 26, "La 5d": 22, "Ni 3d": 9, "Ga 4s": 4, "La 4f": 3, "the rest": 6}, "states_at_the_fermi_level_per_eV_per_atom_of_its_element": {"La 5d": 0.66, "La 4f": 0.088, "Ni 3d": 0.54, "Rh 4d": 0.51, "Ga 4s": 0.056, "Ga 4p": 0.46}}, "structure": {"cell": {"a": 4.262, "c": 10.191}, "sites": [["La", "2g", 0, 0.5, 0.2432], ["Ni", "1a", 0, 0, 0], ["Rh", "1b", 0.5, 0.5, 0], ["Rh", "2g", 0, 0.5, 0.6316], ["Ga", "1c", 0.5, 0.5, 0.5], ["Ga", "1d", 0, 0, 0.5], ["Ga", "2g", 0, 0.5, 0.8804]], "relaxed_in": "r²SCAN", "starting_structure": "a calculated one from the Alexandria database"}, "ground_state": {"method": "r²SCAN", "program": "our DFT code", "energy_above_hull_meV_per_atom": 40, "magnetic_order": "ferromagnetic", "kind_of_order_is_decided_in_this_method": false}, "notes_on_the_results": {"notes": ["Within 1.5 eV of the Fermi level the density of states, per eV and atom and averaged over about 0.1 eV, is highest (1.11) at the lower end of that range. Within 1.5 eV of the Fermi level it is lowest (0.36) at −0.95 eV.", "The remaining notes are on the crystal's structure and ground state.", "The magnetic order is undecided, since the lowest states are too close to rank with confidence. DFT often gives a metal weak moments that the real one lacks, so this one's may not be real."]}, "run_times": {"this_property": ["Our DFT code, r²SCAN single point with density of states (10 atoms, 256 k-points, 1,792-point k-mesh for the density of states, spin-polarised): 70 s on 16 vCPUs (AMD EPYC)."]}}